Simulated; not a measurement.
{"formula": "KLi4TlBi2", "space_group": "P4/mmm", "property": "relaxed structure and formation energy", "method": {"name": "r²SCAN", "program": "our DFT code", "known_error": "On compounds other than oxides and halides in our tests, it missed measured formation enthalpies by 0.06 eV per atom and volumes by 1.6% on average. Its competing phases and elements may have used any of our builds. Put on one zero, their energies agreed within 0.13 meV per atom in nine of ten, but about one magnetic run in fifty ended in another state."}, "notes": ["A learned potential took the relaxation's first steps, and DFT finished it. No distortion of lower symmetry was looked for, except any that an order of spins or orbitals brings, so the crystal may be unstable against one.", "The hull is built from a list of measured and predicted phases of these elements, in the same method. Most of those were relaxed by a learned potential and then loosely by DFT, which in a few left the potential's cell as it was.", "Without spin–orbit coupling, which lowers free atoms of Tl, Pb, Bi and Po, the cohesive energy is too high.", "A label such as Bi1 counts that element's sites, in the structure's order.", "The formation energy is relative to bcc K, bcc Li, hcp Tl and rhombohedral Bi.", "Our list of phases has no other structure of this formula, so none was compared.", "Without spin–orbit coupling, the gap in r²SCAN of a compound of Pb, Bi or Po can be far wider than the real one, as it is in PbTe and Bi₂Te₃.", "With spin–orbit coupling a gap in r²SCAN is usually too narrow, so it needn't be nearer the real one than the gap without."], "caution": "Some of these results are doubtful; see the notes after them.", "structure": {"cell": {"a": 5.123, "c": 7.265}, "sites": [["K", "1a", 0, 0, 0], ["Li", "4i", 0, 0.5, 0.2652], ["Tl", "1d", 0.5, 0.5, 0.5], ["Bi", "1b", 0, 0, 0.5], ["Bi", "1c", 0.5, 0.5, 0]], "relaxed_in": "r²SCAN", "before_relaxation": {"source": "a calculated one from the Open Quantum Materials Database", "space_group": "P4/mmm", "cell": {"a": 5.077, "c": 7.198}, "sites": [["K", "1a", 0, 0, 0], ["Li", "4i", 0, 0.5, 0.2655], ["Tl", "1d", 0.5, 0.5, 0.5], ["Bi", "1b", 0, 0, 0.5], ["Bi", "1c", 0.5, 0.5, 0]]}}, "values": {"formation_energy_eV_per_atom": -0.486, "energy_above_hull_meV_per_atom": 48, "cohesive_energy_eV_per_atom": 2.21, "band_gap_eV": 0.27, "gap_is_direct": false, "least_direct_gap_eV": 0.37, "density_g_per_cm3": 6.0, "volume_Å3_per_atom": 23.84, "magnetic_order": "none", "formation_energy_with_spin_orbit_eV_per_atom": -0.471, "band_gap_with_spin_orbit_eV": 0.0, "states_at_fermi_level_with_spin_orbit_per_eV_per_atom": null, "dimensions_of_bonding": 3, "is_polar": false, "nearest_neighbours_Å": {"Li–Bi": 3.08, "Li–Tl": 3.08, "K–Li": 3.21}, "neighbours": {"K": "8 Li at 3.21 Å and 6 Bi (4 at 3.62 and 2 at 3.63 Å)", "Li": "2 Tl at 3.08 Å, 4 Bi (2 at 3.08 and 2 at 3.21 Å), 2 K at 3.21 Å and 1 Li at 3.41 Å", "Tl": "8 Li at 3.08 Å and 6 Bi (4 at 3.62 and 2 at 3.63 Å)", "Bi1": "8 Li at 3.08 Å, 4 Tl at 3.62 Å and 2 K at 3.63 Å", "Bi2": "8 Li at 3.21 Å, 4 K at 3.62 Å and 2 Tl at 3.63 Å"}, "lowest_mixture_of_other_formulas": [{"formula": "Li3Bi", "space_group": "P6_3/mmc", "share_of_atoms": 0.667, "formation_energy_eV_per_atom": -0.631, "structure_is_from": "the Materials Project"}, {"formula": "KTl2Bi", "space_group": "Cmcm", "share_of_atoms": 0.167, "formation_energy_eV_per_atom": -0.259, "structure_is_from": "Alexandria"}, {"formula": "K2TlBi", "space_group": "Pbcm", "share_of_atoms": 0.167, "formation_energy_eV_per_atom": -0.419, "structure_is_by_analogy": true}], "energy_above_that_mixture_meV_per_atom": 48}, "notes_on_the_results": {"notes": ["The values with spin–orbit coupling rest on a further run, with no atom moved. All the others leave it out. In our tests on six compounds, our DFT code and VASP differed by 0.01 eV per atom on average in the coupling's effect on the formation energy. Its states at the Fermi level have no value with spin–orbit coupling, since the mesh of k-points doesn't resolve so few.", "With a gap as narrow as this crystal's, r²SCAN can put the wrong valley lowest, as it does in Ge.", "No moments survive from a start with parallel spins.", "The band gap is indirect, from A to R. The least direct gap lies at R.", "With spin–orbit coupling it has no gap, as the valence and conduction bands overlap by at least 0.31 eV."]}, "run_times": {"relaxation_and_ground_state": ["The learned potential PET-MAD, first guess at the structure, which DFT may not use (8 atoms): 12 s on 4 vCPUs (Intel Xeon).", "Our DFT code, r²SCAN single point, 3 runs (8 atoms): from 6 s (64 k-points) to 11 s (64 k-points, spin-polarised) on 4 vCPUs (Intel Xeon), summing to 27 s.", "Our DFT code, r²SCAN relaxation (8 atoms, 96 k-points, 5 steps): 16 s on 4 vCPUs (Intel Xeon).", "Our DFT code, r²SCAN single point with band energies, 3 runs (8 atoms, 108 k-points): from 6 s (bands at 5 k-points) to 9 s (bands at 25 k-points) on 4 vCPUs (Intel Xeon), summing to 24 s.", "Our DFT code, r²SCAN+SOC single point with band energies (8 atoms, 64 k-points, bands at 9 k-points): 17 s on 4 vCPUs (Intel Xeon).", "Our DFT code, r²SCAN+SOC single point with density of states (8 atoms, 108 k-points, 864-point k-mesh for the density of states): 14 s on 16 vCPUs (Intel Xeon).", "Together these used 10 vCPU-minutes."]}}